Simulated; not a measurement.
{"formula": "Ti5Ir3", "space_group": "P4/mmm", "property": "Bader charges", "method": {"name": "r²SCAN, with Bader's analysis of an all-electron density by linearised augmented plane waves (LAPW), on the structure that was relaxed by PAW", "program": "The DFT code, after a first analysis in the DFT code", "known_error": "LAPW is used since a first analysis by PAW showed a very flat density between the atoms. There a small change of the density can create, remove or multiply the electrons outside the atoms, and the DFT code warns that even a small error or strain can change an atom's charge by over 1 e. We give no figure for LAPW's own error, and these values are for one functional, one volume and one k-mesh, and for its default basis. A larger basis can still change or remove a faint maximum."}, "notes": ["Sites are numbered by element in the order of the structure's list, and are given only where an element's atoms differ by 0.05 e or more.", "A Bader charge is not an oxidation state: in a salt it's usually smaller, and in an alloy it also counts how the atoms share the space.", "Our own script averages the atoms' charges, and gives any maximum of the density on a bond between two like atoms of a non-metal or metalloid to those atoms.", "Electrons between the atoms, as in an electride, count as an atom's unless the density has a maximum there.", "The values leave out spin–orbit coupling."], "structure": {"cell": {"a": 3.063, "c": 12.916}, "sites": [["Ti", "1a", 0, 0, 0], ["Ti", "2g", 0, 0, 0.2462], ["Ti", "2h", 0.5, 0.5, 0.3771], ["Ir", "1b", 0, 0, 0.5], ["Ir", "2h", 0.5, 0.5, 0.1207]], "relaxed_in": "r²SCAN", "starting_structure": "a calculated one from the Alexandria database"}, "values": {"mean_charges_e": {"Ti": 1.11, "Ir": -1.72}, "charges_of_unlike_sites_e": {"Ti1": 1.58, "Ti2": 0.94, "Ti3": 1.05, "Ir1": -1.81, "Ir2": -1.68}, "mean_basin_volumes_Å3": {"Ti": 10.7, "Ir": 21.9}, "electrons_outside_the_atoms_per_formula_unit": 0.39}, "ground_state": {"method": "r²SCAN", "program": "dft", "energy_above_hull_meV_per_atom": 18, "magnetic_order": "none"}, "notes_on_the_results": {"notes": ["The density has maxima away from the nuclei, whose 0.39 electrons per formula unit belong to no atom.", "Those maxima are faint: on the way to a nearby nucleus the density falls by at most 0.29%. The charges of a formula unit's atoms add up to the electrons outside the atoms, and so depend on them too.", "No other run in this record confirms LAPW's figures."]}, "run_times": {"this_property": ["r²SCAN single point with Bader charges (8 atoms, 768 k-points): 38 s on 4 vCPUs (AMD EPYC).", "r²SCAN all-electron LAPW single point with Bader charges (8 atoms, 768 k-points): 2.7 min on 4 vCPUs (Intel Xeon).", "Together these used 13 vCPU-minutes."]}}